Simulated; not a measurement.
{"formula": "Mn3Co2", "space_group": "R-3m", "property": "altermagnetism and spin splitting", "method": {"name": "r²SCAN", "program": "dft", "known_error": "Its classing of a given order agreed with a second analysis for all 137 antiferromagnets in our tests, so it is as sure as the calculated order and structure."}, "notes": ["These values belong to the calculated collinear order, which may well not be the real one, and another order would have others.", "The remaining notes are on the crystal's structure and ground state.", "r²SCAN puts the magnetic metals Cr, Fe and Co too low in energy beside many of their compounds, so one that has been made can seem unstable, most of all where that element is among its competing phases.", "r²SCAN can give a metal moments that are too large, or that the real one lacks, and can choose the wrong order.", "r²SCAN's large moments on Mn made several metals' volumes over 5% too large in our tests."], "caution": "The crystal's structure or ground state is in some doubt; see the notes after the results.", "structure": {"cell": {"a": 4.126, "c": 12.547}, "sites": [["Mn", "3a", 0, 0, 0], ["Mn", "6c", 0, 0, 0.2037], ["Co", "6c", 0, 0, 0.4003]], "relaxed_in": "r²SCAN", "starting_structure": "a calculated one from the Alexandria database"}, "values": {"is_altermagnet": false, "largest_spin_moment_within_a_sphere_μB": 3.41}, "ground_state": {"method": "r²SCAN", "program": "dft", "energy_above_hull_meV_per_atom": 85, "magnetic_order": "antiferromagnetic"}, "notes_on_the_results": {"notes": ["In the calculated order, spins are parallel out to 2.47 Å, and opposed in all of the Co–Co pairs at 2.50 Å and in none of the Co–Mn2 pairs at 2.51 Å. An element's sites are numbered as they come in the structure. The real crystal's pattern can be another.", "It isn't an altermagnet, since a translation takes one spin's atoms to the other's, which makes the two spins' bands the same at every k-point. None of the orders that were searched is one.", "The remaining notes are on the crystal's structure and ground state.", "The crystal's relaxation began in space group C2/c with 10 atoms in the primitive cell, and ended within 0.03 Å of the higher symmetry of space group R-3m.", "Against the structure on which the magnetic orders were first compared, the lowest one's relaxation strains the crystal by up to 2.5% and shifts atoms by up to 0.15 Å."]}}